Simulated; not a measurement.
{"formula": "Ti2IrPt", "space_group": "P4/mmm", "property": "optical response and colour of a metal", "method": {"name": "r²SCAN", "program": "dft", "known_error": "In our tests on 21 metals, its reflectance near 633 nm missed the measured one by 4 percentage points in the median, but by 19 to 28 in copper, TiN and AuAl₂, and in an earlier test by 38 in VN."}, "notes": ["The spectrum is that of independent particles, without local fields or spin–orbit coupling. The free electrons' damping isn't calculated, but taken as 0.1 eV. The transitions between bands are smeared by 0.1 eV, and their lifetimes, which would smooth peaks and dips, are left out.", "A reflectance is a flat surface's at normal incidence, and the colour is that of its mirror reflection in daylight. They and ε are means over polarisations. The film is free-standing and has that mean ε, and the sunlight is AM1.5G. The sphere is far smaller than the wavelength, and a value for a range is a mean over photon energy. The dip is the lowest clear local minimum from 390 to 750 nm, and its place is only rough.", "These are the figures of the magnetic order that is given, and can change much with that order. The plasma energy and colour can be far off if the moments are false.", "The lowest plasmon is taken as the first energy at which ε₁ rises through zero with an ε₂ under 2, or under 5 if that zero is sharp. The strongest peak of energy loss can lie far higher. Over 8 eV ε₁ often grazes zero, so the plasmon can be many eV wide, and another zero could have counted. Its energy hasn't been tested against measurement."], "caution": "The crystal's structure or ground state is in some doubt; see the notes after the results.", "structure": {"cell": {"a": 2.865, "c": 7.385}, "sites": [["Ti", "2g", 0, 0, 0.2393], ["Ir", "1c", 0.5, 0.5, 0], ["Pt", "1d", 0.5, 0.5, 0.5]], "relaxed_in": "r²SCAN", "starting_structure": "a calculated one from the Alexandria database"}, "values": {"unscreened_plasma_energy_of_free_electrons_eV": 4.66, "least_unscreened_plasma_energy_over_polarisations_eV": 3.75, "polarisation_of_plasmon_and_onset": "across c", "lowest_plasmon_eV": 12.41, "interband_onset_eV": null, "reflectance_percent": {"450 nm": 54, "550 nm": 52, "633 nm": 55, "650 nm": 55}, "permittivity_at_633_nm": {"ε1": 2.2, "ε2": 25}, "dip_in_reflectance": {"wavelength_nm": 410, "reflectance_percent": 51}, "interband_ε2": {"0.5 eV": 50, "0.75 eV": 39, "1 eV": 41, "1.25 eV": 31, "1.5 eV": 30, "2 eV": 24, "3 eV": 18, "5 eV": 12}, "colour_CIELAB": {"L*": 78, "a*": 1, "b*": 0, "C*": 1}, "sunlight_absorbed_by_an_opaque_piece_percent": 41, "daylight_through_a_10_nm_film_percent": 19, "width_of_hyperbolic_range_eV": 0.0, "absorption_of_a_small_sphere_in_water_um2_per_um3": {"400 to 700 nm": 11, "700 to 1350 nm": 4.5}, "mean_interband_ε2_from_800_to_2500_nm": 36}, "ground_state": {"method": "r²SCAN", "program": "dft", "energy_above_hull_meV_per_atom": 26, "magnetic_order": "antiferromagnetic"}, "notes_on_the_results": {"notes": ["The free electrons' plasma energy is 4.66 eV (5.1 across c and 3.7 along c). The plasmon is given for light polarised across c, where the crystal conducts best. That polarisation's ε₁ first rises through zero at 0.78 eV, but with an ε₂ of 31 that is too damped to count as a plasmon. The lowest zero that is sharp, or has little loss, is the plasmon at 12.41 eV.", "For light polarised across c, the ε₂ of the transitions between bands is already over 1 at 0.3 eV, the lowest energy that is looked at, so no onset is given. A clear window, in which it stays under 1 just above the plasmon, is looked for only where the plasmon lies under 5 eV.", "At 633 nm, by axis, ε is 2.5 + 30i across c and 1.7 + 15i along c. Depending on the polarisation, it reflects 59% across c and 47% along c, a contrast of 12 points.", "The absorption of a small sphere of it in water has no strong, clear peak between 0.5 and 5 eV, but rises to 45 μm² per μm³ by 5 eV. The sphere's plasmon needs ε₁ near −3.5 and a small ε₂.", "From 2.58 eV to 4.52 eV, ε₁ is negative for one polarisation and positive for another, and that is the widest of several such stretches. But to count as hyperbolic it has to be larger in size than ε₂ in both, and no such range is 0.05 eV wide. Within that stretch it comes nearest at 3.96 eV, where ε is −3.0 + 16i across c and 4.0 + 21i along c.", "The remaining notes are on the crystal's structure and ground state.", "DFT often gives a metal weak moments that the real one lacks, so this one's may not be real."]}, "run_times": {"this_property": ["r²SCAN single point with independent-particle optics (4 atoms, 3,468 k-points, 1,734-point k-mesh for the optics, 71 bands, k·p interpolation between the k-points, spin-polarised): 2.4 min on 4 vCPUs (AMD EPYC)."]}}